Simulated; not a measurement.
{"formula": "MgGeO3", "space_group": "Cmcm", "property": "band gap's change with temperature", "method": {"name": "the non-adiabatic theory of Allen, Heine and Cardona, with r²SCAN's electrons and harmonic phonons from displaced atoms in a supercell", "program": "VASP 6.6.1, with our DFT code for the Born charges, the electronic permittivity and the expansion's effect on the gap; UPET 0.3.1 for the learned potentials; phonopy 4.13.0 to test the phonons; and our own scripts for the force constants, the longest polar waves, Fröhlich's estimate and the expansion", "known_error": "In our tests on tetrahedral group IV, III–V and II–VI semiconductors, 12 slopes near 300 K were typically 12% off measurement, mostly too gentle, and 15 zero-point shifts 40% off (most against the values in Miglio et al., arXiv:2011.12765), mostly too large in size, but other crystals may err far more: in LiH the method missed nearly all of the gap's measured fall from 0 to 300 K."}, "notes": ["Each shift, and each change of the cell, is from the static crystal, whose atoms are at rest. A band edge's shift is positive upward in energy. The edges' wave vectors are the ground state's, and a real or warm crystal may order its valleys otherwise. Excitons, spin–orbit coupling and the phonons' anharmonicity are left out.", "The thermal expansion is by the quasi-harmonic approximation to first order, in the learned potential PET-OMAD, on a structure that the potential relaxed and DFT didn't. Its strains are put on the cell that is given, and DFT gives their effect on the gap.", "Such potentials' expansions are typically 10 to 20% off measurement, and sometimes far more, and they often err on which axis expands more.", "The phonons were calculated in one supercell, of 80 atoms and with one wave vector for its electrons, and interpolated to a mesh of 26×26×12, with a correction for longer polar waves.", "A broadening of the levels by 20 meV leaves the polar phonons' part of the slope unsure by about 20%, and usually too steep.", "Fröhlich's binding, αħω, is what the field of the polar phonons alone would give a carrier at its band edge, and is only for comparison. Its mass is the square of the mean of √m over directions and over the edge's bands, a polar phonon's energy from the edge.", "A band edge's k is in the reciprocal vectors of the cell that is given.", "The remaining notes are on the crystal's structure and ground state.", "The gap in r²SCAN is typically 20 to 30% too narrow, by our tests."], "caution": "Some of these results are doubtful; see the notes after them.", "structure": {"cell": {"a": 2.809, "b": 9.342, "c": 6.931}, "sites": [["Mg", "4c", 0, 0.26, 0.25], ["Ge", "4a", 0, 0, 0], ["O", "4c", 0, 0.9169, 0.25], ["O", "8f", 0, 0.3691, 0.5599]], "relaxed_in": "r²SCAN", "starting_structure": "a calculated one from the Materials Project"}, "values": {"slope_at_300_K_meV_per_K": null, "zero_point_shift_meV": null, "shift_at_300_K_meV": null, "change_from_0_to_300_K_meV": null, "band_gap_at_300_K_in_r²SCAN_eV": null, "by_vibrations_at_a_fixed_lattice": {"slope_at_300_K_meV_per_K": -0.8, "zero_point_shift_meV": -597, "shift_at_300_K_meV": -717}, "valence_edge_at_a_fixed_lattice": {"at": "a point near k = (0.1, 0, 0)", "slope_at_300_K_meV_per_K": 0.5, "zero_point_shift_meV": 391, "shift_at_300_K_meV": 464}, "conduction_edge_at_a_fixed_lattice": {"at": "Γ", "slope_at_300_K_meV_per_K": -0.3, "zero_point_shift_meV": -206, "shift_at_300_K_meV": -253}, "frohlich_coupling": {"hole": 4.3, "electron": 1.7}, "frohlich_binding_meV": {"hole": 326, "electron": 129}, "frohlich_mass_m_e": {"hole": 2.1, "electron": 0.32}, "mean_electronic_permittivity": 3.6, "mean_static_permittivity": 21.1, "mean_polar_phonon_meV": 76, "mean_phonon_meV": 51, "rms_displacement_along_one_axis_pm": {"O": {"0 K": 5.0, "300 K": 6.7}, "Mg": {"0 K": 6.1, "300 K": 11.8}, "Ge": {"0 K": 3.3, "300 K": 5.7}}}, "measured": ["Measured on MgGeO3 (Pbca): static permittivity 6.8 (polycrystal, microwave dielectric measurement)."], "ground_state": {"method": "r²SCAN", "program": "our DFT code", "energy_above_hull_meV_per_atom": 140, "band_gap_eV": 3.68, "magnetic_order": "none"}, "notes_on_the_results": {"notes": ["The expansion changes the volume by +1.10% at 0 K and +1.85% at 300 K, by which temperature it has changed a by +0.41%, b by +0.77% and c by +0.66%.", "That would move the gap by −102 meV at 0 K and −167 meV at 300 K, with a slope of −0.361 meV/K.", "A check by a second learned potential gave no usable result.", "With that expansion the gap's shifts at 0 and 300 K would be −699 and −884 meV, with a slope of −1.165 meV/K. Those totals are too unsure to be among the values, and the shifts at a fixed lattice aren't those of a real crystal.", "Halving that mesh moves the shifts at 0 and 300 K by 24 and 22 meV, and the slope by 0.00 meV/K.", "The valence edge's shift was taken 0.07 Å⁻¹ from it, at the nearest point that the sums' meshes hold, which makes it less sure.", "In VASP's runs for the vibrations, the gap between the wave vectors of the ground state's edges is 3.61 eV before any shift.", "The remaining notes are on the crystal's structure and ground state.", "The crystal lies 140 meV per atom above another structure of this formula, a measured one (COD 9000963) in space group C2/c."]}, "run_times": {"this_property": ["Our DFT code, r²SCAN single point, 5 runs (10 atoms): from 6 s (120 k-points) to 14 s (432 k-points) on 4 vCPUs (Intel Xeon), summing to 62 s.", "Our DFT code, r²SCAN DFPT permittivity and Born charges with their ground state (10 atoms, 120 k-points, further k-points of its own for the field's response): 8 s on 16 vCPUs (AMD EPYC).", "The learned potential PET-OMAD, relaxation, and quasi-harmonic phonons in supercells (10-atom unit cell): 4.2 min on 4 vCPUs (AMD EPYC).", "Our DFT code, r²SCAN single point with band energies, 4 runs (10 atoms): from 13 s (120 k-points, bands at 64 k-points) to 14 s (96 k-points, bands at 68 k-points) on 4 vCPUs (Intel Xeon), summing to 55 s.", "The learned potential PET-MAD, relaxation, and quasi-harmonic phonons in supercells (10-atom unit cell): 4.0 min on 4 vCPUs (AMD EPYC).", "Our DFT code, r²SCAN single point with band energies, 4 runs (10 atoms, 120 k-points): from 6 s (bands at 1 k-point) to 7 s (bands at 26 k-points) on 4 vCPUs (AMD EPYC), summing to 25 s."]}}